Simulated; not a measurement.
{"formula": "C8H8ClNO2", "space_group": "P2_1", "property": "orbital make-up of the electronic states", "method": {"name": "r²SCAN+rVV10, with Löwdin's projections of the states", "program": "our DFT code", "known_error": "In our tests on 61 crystals, our DFT code and VASP agreed within 0.05 eV on a centre and 1 point on a share nine times in ten, but another choice of orbitals often changes a share by 10 to 60% of itself, and typically moves a centre by 0.1 eV, or by 0.3 for an early metal's d and 0.7 for a metal's p."}, "notes": ["Our DFT code projects the states on free atoms' orbitals, made orthogonal by Löwdin's method, and our own script averages over energy, so counts and shares are approximate.", "A shell's centre is the mean energy of the middle 80% of its filled states, over all its element's atoms, and its marks are the means around their 10% and 90% points. Its count includes its share of the bonds, so a formally empty shell has one too.", "Energies are from the valence-band top, and states are counted down to −12 eV. A shell may have gaps between its marks, so its centre is a mean and needn't be a level. Weight in a distant band can pull a mark far out, and the centre too.", "The shares of the highest filled and the lowest empty state are means over any states that are degenerate with them. Those within 0.3 eV can differ, since a flatter band nearby can outweigh that state.", "The rest of the states lies in shells that aren't named, such as most elements' outer s, or in no orbital, as between the atoms.", "The remaining notes are on the crystal's structure and ground state.", "In a crystal of molecules, the gap in r²SCAN+rVV10 was typically 35 to 45% narrower than by G₀W₀ in our tests."], "caution": "Some of these results are doubtful; see the notes after them.", "structure": {"cell": {"a": 3.75, "b": 9.001, "c": 11.632, "beta": 96.7}, "sites": [["C", "2a", 0.006, 0, 0.2068], ["C", "2a", 0.0466, 0.9204, 0.3105], ["C", "2a", 0.1046, 0.9363, 0.1078], ["C", "2a", 0.1748, 0.7772, 0.3135], ["C", "2a", 0.2483, 0.7917, 0.1078], ["C", "2a", 0.2761, 0.7103, 0.2131], ["C", "2a", 0.4131, 0.5582, 0.2184], ["C", "2a", 0.4842, 0.8413, 0.6696], ["H", "2a", 0.0658, 0.997, 0.027], ["H", "2a", 0.1061, 0.611, 0.7964], ["H", "2a", 0.2014, 0.7151, 0.3936], ["H", "2a", 0.1946, 0.8404, 0.6711], ["H", "2a", 0.383, 0.8105, 0.945], ["H", "2a", 0.3868, 0.2722, 0.2605], ["H", "2a", 0.4908, 0.6424, 0.0128], ["H", "2a", 0.4487, 0.3022, 0.4136], ["O", "2a", 0.3827, 0.4908, 0.3195], ["O", "2a", 0.4567, -0.0054, 0.8603], ["N", "2a", 0.3398, 0.7354, 0.0067], ["Cl", "2a", 0.0705, 0.5027, 0.5639]], "relaxed_in": "r²SCAN+rVV10", "starting_structure": "a measured one from the Crystallography Open Database"}, "values": {"filled_shells": {"C 2p": {"electrons_per_atom": 2.6, "centre_eV": -5.63, "lower_mark_eV": -9.8, "upper_mark_eV": -1.6}, "H 1s": {"electrons_per_atom": 0.6, "centre_eV": -6.49, "lower_mark_eV": -10.3, "upper_mark_eV": -3.7}, "O 2p": {"electrons_per_atom": 4.4, "centre_eV": -4.7, "lower_mark_eV": -8.5, "upper_mark_eV": -2.0}, "N 2p": {"electrons_per_atom": 4.1, "centre_eV": -5.57, "lower_mark_eV": -9.4, "upper_mark_eV": -0.5}, "Cl 3p": {"electrons_per_atom": 5.1, "centre_eV": -3.57, "lower_mark_eV": -6.9, "upper_mark_eV": -2.0}}, "shares_within_0.3_eV_of_the_valence_band_top_percent": {"C 2p": 55, "N 2p": 30, "Cl 3p": 10, "O 2p": 3, "the rest": 2}, "shares_within_0.3_eV_of_the_conduction_band_bottom_percent": {"C 2p": 76, "O 2p": 16, "N 2p": 3, "H 1s": 1, "the rest": 4}, "shares_of_the_highest_filled_state_percent": {"C 2p": 54, "N 2p": 30, "Cl 3p": 11, "O 2p": 3, "the rest": 2}, "shares_of_the_lowest_empty_state_percent": {"C 2p": 76, "O 2p": 17, "N 2p": 2, "H 1s": 1, "the rest": 4}}, "ground_state": {"method": "r²SCAN+rVV10", "program": "our DFT code", "energy_above_hull_meV_per_atom": 255, "magnetic_order": "none"}, "notes_on_the_results": {"notes": ["What a shell has below the lowest energy that is counted, as in the 2s bands of N, O and F, is left out, so its count can be short. That limit may run through a band here, so the marks and centres of H 1s may depend on it.", "The remaining notes are on the crystal's structure and ground state.", "Its volume ends 9% smaller than in the measured structure from which it began. The calculation leaves out thermal and zero-point expansion."]}, "run_times": {"this_property": ["Our DFT code, r²SCAN+rVV10 single point with density of states (40 atoms, 63 k-points, 450-point k-mesh for the density of states): 1.8 min on 16 vCPUs (AMD EPYC)."]}}